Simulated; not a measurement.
{"material": "ZrO2 with Mg on 3.12% of the cation sites, compensating vacancies on 1.56% of the O sites and uncompensated vacancies on 1.56% of the O sites, stress-free", "wanted": "its permittivity, stiffness and piezoelectric constants", "series": ["ZrO2 with 1 Mg on cation sites, 1 anion vacancy and n uncompensated anion vacancies, in a cell of 32 formula units, stress-free: the number n changes", "Fluorite oxides with 1 Mg on cation sites, 1 anion vacancy and 1 uncompensated anion vacancy, in a cell of 32 formula units, stress-free: the host changes", "ZrO2 with 1 X on cation sites, 1 anion vacancy and 1 uncompensated anion vacancy, in a cell of 32 formula units, stress-free: the element X changes"], "method": "Plane-wave PAW DFT in our DFT code, at 0 K, in a neutral periodic cell of 32 formula units, Zr31MgO62, with a smooth cutoff centred at 570 eV (510 in HSE06). Structures were searched with the learned potential PET-MAD, and relaxed on the forces of r²SCAN+rVV10. The cations are in one fixed quasi-random arrangement. Vacancies and guest anions are on the lowest sites that a search of each stress-free phase found. The search for the tetragonal phase leans against forms in which Hf and Zr lose their eighth bond, so such a form can lie lower. The cell's edges are relaxed and its angles held, but for the monoclinic one. Values in r²SCAN, PBEsol, LDA and HSE06 are each relaxed again in that functional, on its own lattice. Gaps are between the last filled and the first empty level on four k-points that include Γ, after a search for lower electronic states. Optical permittivities and Born charges are by perturbation theory, on k-points that our DFT code refines. The ions' harmonic response, the stiffness and the Berry phases are by finite differences on the k-point (¼, ¼, ¼), and in HSE06 on those four points.", "definitions": "Permittivities are relative and at fixed strain, stiffnesses are at fixed field, and piezoelectric constants are the proper ones. All are those of one domain, with no part from moving walls, hopping defects or a change of phase. Axes 1, 2 and 3 are x, y and z, which lie along or near each cell's a, b and c. In the polar phase a is the long axis, and c points along the polarisation as counted from the fluorite structure. The tetragonal phase has a cell like the fluorite's, and its fourfold axis is that of its largest shift, which is usually a. d33f is along c, with the plane across it clamped. A mean is a third of the trace. The effective polar frequency is that at which one vibration with all the Born charges' strength would give the ions' part of the permittivity. The shifts are means along axis 3, for a field or a strain along it, and linearity is tested only there. Coordinations are Hoppe's effective ones.", "known_errors": ["Mean errors of r²SCAN+rVV10 against measurements at room temperature, with marks that were set beforehand: monoclinic and polar fluorites' static permittivity, 17% on 4 values (mark 25%); bulk yttria-stabilised zirconia's static permittivity, 21% on 4 values (mark 20%) and 44% on 1 change with doping, which misses; doped tetragonal and cubic films' static permittivity, 41% on 6 values (mark 25%), which misses; yttria-stabilised zirconia's optical permittivity, 9% on 1 value (mark 10%).", "For HfO2 and its alloys alone, the sizes were off by these amounts: static permittivity −31 to +145% (8 values).", "For ZrO2 and its alloys alone, the sizes were off by these amounts: static permittivity −11 to +27% (6 values); optical permittivity +9% (1 value).", "Laboratories differ by up to about half on these permittivities. Stiffnesses, piezoelectric constants, strained films and uncompensated vacancies weren't checked against measurements.", "Against denser k-meshes, in one or two doped cells, the semilocal permittivities, stiffnesses and e33 moved by 0.2% at most, and the shears' e by under 2%, but the one k-point splits tetragonal HfO2's two equal principal values by up to 6%.", "In 16 polar cells VASP, along our DFT code's patterns of shifts, differed on average by 2.9% in the ions' part of ε33, 3.7% in e33 and 0.6% in C33.", "In 3 doped hafnias, the standard deviation between two or three quasi-random arrangements was 0 to 2% in the monoclinic phase's mean static permittivity, 1 to 5% in the polar one's, 18 to 39% in the tetragonal one's and 7 to 43% in e33.", "In 5 doped zirconias, the standard deviation between two or three quasi-random arrangements was 0 to 1% in the monoclinic phase's mean static permittivity, 1 to 10% in the polar one's, 2 to 7% in the tetragonal one's and 3 to 32% in e33."], "phases": {"polar orthorhombic (Pca2₁)": {"mean_static_permittivity": {"r²SCAN+rVV10": 25.3, "r²SCAN": 26.0, "PBEsol": 26.6, "LDA": 25.1, "HSE06": 25.0}, "static_permittivity_11_22_33": {"r²SCAN+rVV10": [21.1, 26.4, 28.4], "r²SCAN": [21.5, 27.4, 29.1], "PBEsol": [22.4, 28.3, 29.3], "LDA": [21.1, 26.4, 27.9], "HSE06": [20.7, 26.2, 28.1]}, "mean_optical_permittivity": {"r²SCAN+rVV10": 5.17, "r²SCAN": 5.14, "PBEsol": 5.65, "LDA": 5.64, "HSE06": 4.77}, "e33_C_per_m2": {"r²SCAN+rVV10": -1.65, "r²SCAN": -1.46, "PBEsol": -1.56, "LDA": -1.83, "HSE06": -1.36}, "e31_C_per_m2": {"r²SCAN+rVV10": -1.33, "r²SCAN": -1.6, "PBEsol": -1.21, "LDA": -0.81, "HSE06": -1.67}, "e32_C_per_m2": {"r²SCAN+rVV10": -1.72, "r²SCAN": -1.7, "PBEsol": -1.61, "LDA": -1.54, "HSE06": -1.59}, "e15_C_per_m2": {"r²SCAN+rVV10": -0.2, "r²SCAN": -0.25, "PBEsol": -0.19, "LDA": -0.11, "HSE06": -0.26}, "e24_C_per_m2": {"r²SCAN+rVV10": 0.75, "r²SCAN": 0.74, "PBEsol": 0.8, "LDA": 0.83, "HSE06": 0.66}, "d33_pm_per_V": {"r²SCAN+rVV10": -3.0, "r²SCAN": -2.2, "PBEsol": -3.0, "LDA": -4.2, "HSE06": -1.9}, "d31_pm_per_V": {"r²SCAN+rVV10": -1.6, "r²SCAN": -3.1, "PBEsol": -1.4, "LDA": 0.5, "HSE06": -3.6}, "d32_pm_per_V": {"r²SCAN+rVV10": -3.0, "r²SCAN": -2.8, "PBEsol": -3.0, "LDA": -2.9, "HSE06": -2.4}, "d15_pm_per_V": {"r²SCAN+rVV10": -2.5, "r²SCAN": -3.4, "PBEsol": -2.5, "LDA": -1.3, "HSE06": -3.7}, "d24_pm_per_V": {"r²SCAN+rVV10": 9.5, "r²SCAN": 9.6, "PBEsol": 10.9, "LDA": 10.9, "HSE06": 8.2}, "d33f_pm_per_V": {"r²SCAN+rVV10": -4.54, "r²SCAN": -3.98, "PBEsol": -4.44, "LDA": -5.06, "HSE06": -3.56}, "C11_C22_C33_GPa": {"r²SCAN+rVV10": [354, 368, 364], "r²SCAN": [333, 367, 367], "PBEsol": [344, 355, 351], "LDA": [376, 373, 362], "HSE06": [331, 382, 383]}, "C23_C13_C12_GPa": {"r²SCAN+rVV10": [123, 109, 140], "r²SCAN": [122, 100, 129], "PBEsol": [122, 110, 139], "LDA": [130, 127, 158], "HSE06": [126, 97, 127]}, "C44_C55_C66_GPa": {"r²SCAN+rVV10": [79, 79, 112], "r²SCAN": [78, 73, 107], "PBEsol": [74, 75, 107], "LDA": [77, 83, 115], "HSE06": [81, 71, 108]}, "Hill_bulk_and_shear_moduli_GPa": {"r²SCAN+rVV10": [203, 100], "r²SCAN": [196, 97], "PBEsol": [199, 94], "LDA": [215, 99], "HSE06": [199, 99]}, "gap_eV": {"r²SCAN+rVV10": 1.73, "r²SCAN": 1.76, "PBEsol": 1.46, "LDA": 1.4, "HSE06": 2.44}, "lattice_constants_A": {"r²SCAN+rVV10": [5.256, 5.056, 5.087], "r²SCAN": [5.271, 5.067, 5.101], "PBEsol": [5.242, 5.045, 5.075], "LDA": [5.198, 5.011, 5.035], "HSE06": [5.254, 5.053, 5.087]}, "what_explains_them_in_r²SCAN+rVV10": {"volume_per_cation_site_A3": 33.8, "density_g_per_cm3": 5.902, "by_element": {"Mg": {"coordination": 5.5, "bond_A": 2.108, "bader_charge_e": 1.77, "mean_born_charge_e": 2.34, "shift_against_O_pm_per_MV_per_cm": 1.33, "shift_against_O_pm_per_percent_of_strain": -2.23}, "Zr": {"coordination": 6.6, "bond_A": 2.142, "bader_charge_e": 2.65, "mean_born_charge_e": 5.29, "shift_against_O_pm_per_MV_per_cm": 0.99, "shift_against_O_pm_per_percent_of_strain": -1.2}, "O": {"coordination": 3.4, "bond_A": 2.14, "bader_charge_e": -1.35, "mean_born_charge_e": -2.68}}, "largest_shear_stress_that_the_held_shape_leaves_GPa": 0.5, "anions'_mean_polar_shift_A": 0.275, "vacancies'_and_guest_anions'_sites": [{"what": "anion vacancy", "bonded_sites": ["Zr", "Zr", "Zr", "Zr"], "nearest_dopant_A": 5.6, "nearest_vacancy_A": 4.2}, {"what": "anion vacancy", "bonded_sites": ["Mg", "Zr", "Zr"], "nearest_dopant_A": 2.0, "nearest_vacancy_A": 4.2}], "effective_polar_frequency_per_cm": 303, "ions'_part_of_the_permittivity_33": {"linear": 23.3, "between fields of ±1 MV/cm": 23.3}, "with_the_ions_clamped": {"e33_C_per_m2": 0.61, "C33_GPa": 412}, "ions'_part_of_e33_C_per_m2": {"linear": -2.26, "between strains of ±0.5%": -2.26}}}, "tetragonal (P4₂/nmc)": {"mean_static_permittivity": {"r²SCAN+rVV10": 44.6, "r²SCAN": 50.6, "PBEsol": 48.0, "LDA": 39.1, "HSE06": 47.6}, "static_permittivity's_principal_values": {"r²SCAN+rVV10": [19.6, 56.3, 57.8], "r²SCAN": [19.6, 65.6, 66.6], "PBEsol": [21.1, 61.3, 61.5], "LDA": [21.4, 47.1, 48.9], "HSE06": [19.6, 61.4, 61.8]}, "mean_optical_permittivity": {"r²SCAN+rVV10": 5.26, "r²SCAN": 5.22, "PBEsol": 5.79, "LDA": 5.85, "HSE06": 4.85}, "Hill_bulk_and_shear_moduli_GPa": {"r²SCAN+rVV10": [188, 70]}, "gap_eV": {"r²SCAN+rVV10": 1.36, "r²SCAN": 1.39, "PBEsol": 1.04, "LDA": 0.96, "HSE06": 2.05}, "lattice_constants_A": {"r²SCAN+rVV10": [5.183, 5.077, 5.077], "r²SCAN": [5.206, 5.088, 5.088], "PBEsol": [5.162, 5.065, 5.065], "LDA": [5.098, 5.026, 5.026], "HSE06": [5.183, 5.071, 5.071]}, "share_of_Hf_and_Zr_with_eight_bonds_of_those_that_vacancies_allow": {"r²SCAN+rVV10": 0.99, "r²SCAN": 0.99, "PBEsol": 0.99, "LDA": 1.0, "HSE06": 0.99}, "what_explains_them_in_r²SCAN+rVV10": {"volume_per_cation_site_A3": 33.39, "density_g_per_cm3": 5.974, "by_element": {"Mg": {"coordination": 5.2, "bond_A": 2.103, "bader_charge_e": 1.77, "mean_born_charge_e": 2.34, "shift_against_O_pm_per_MV_per_cm": 3.24}, "Zr": {"coordination": 6.6, "bond_A": 2.153, "bader_charge_e": 2.66, "mean_born_charge_e": 5.36, "shift_against_O_pm_per_MV_per_cm": 2.06}, "O": {"coordination": 3.4, "bond_A": 2.152, "bader_charge_e": -1.36, "mean_born_charge_e": -2.72}}, "largest_shear_stress_that_the_held_shape_leaves_GPa": 0.6, "anions'_mean_tetragonal_shift_along_a_b_c_A": [0.25, 0.0, 0.0], "vacancies'_and_guest_anions'_sites": [{"what": "anion vacancy", "bonded_sites": ["Zr", "Zr", "Zr", "Zr"], "nearest_dopant_A": 5.5, "nearest_vacancy_A": 3.6}, {"what": "anion vacancy", "bonded_sites": ["Mg", "Zr", "Zr", "Zr"], "nearest_dopant_A": 2.1, "nearest_vacancy_A": 3.6}], "effective_polar_frequency_per_cm": 218, "ions'_part_of_the_permittivity_33": {"linear": 51.7, "between fields of ±1 MV/cm": 51.6}}}, "monoclinic (P2₁/c)": {"mean_static_permittivity": {"r²SCAN+rVV10": 19.3, "r²SCAN": 19.6, "PBEsol": 20.2, "LDA": 19.1, "HSE06": 18.9}, "static_permittivity's_principal_values": {"r²SCAN+rVV10": [16.1, 20.2, 21.5], "r²SCAN": [16.5, 20.5, 21.8], "PBEsol": [16.9, 21.1, 22.5], "LDA": [15.9, 19.9, 21.3], "HSE06": [16.2, 19.5, 20.8]}, "mean_optical_permittivity": {"r²SCAN+rVV10": 4.97, "r²SCAN": 4.94, "PBEsol": 5.41, "LDA": 5.41, "HSE06": 4.59}, "Hill_bulk_and_shear_moduli_GPa": {"r²SCAN+rVV10": [170, 87]}, "gap_eV": {"r²SCAN+rVV10": 1.8, "r²SCAN": 1.8, "PBEsol": 1.49, "LDA": 1.44, "HSE06": 2.43}, "lattice_constants_A": {"r²SCAN+rVV10": [5.292, 5.135, 5.215], "r²SCAN": [5.327, 5.157, 5.211], "PBEsol": [5.292, 5.131, 5.198], "LDA": [5.238, 5.089, 5.168], "HSE06": [5.318, 5.152, 5.185]}, "what_explains_them_in_r²SCAN+rVV10": {"angles_deg": [90.0, 90.0, 99.2], "volume_per_cation_site_A3": 34.98, "density_g_per_cm3": 5.703, "by_element": {"Mg": {"coordination": 5.7, "bond_A": 2.113, "bader_charge_e": 1.77, "mean_born_charge_e": 2.35, "shift_against_O_pm_per_MV_per_cm": 0.61}, "Zr": {"coordination": 6.5, "bond_A": 2.136, "bader_charge_e": 2.64, "mean_born_charge_e": 5.2, "shift_against_O_pm_per_MV_per_cm": 0.56}, "O": {"coordination": 3.4, "bond_A": 2.137, "bader_charge_e": -1.35, "mean_born_charge_e": -2.64}}, "largest_shear_stress_that_the_held_shape_leaves_GPa": 0.3, "vacancies'_and_guest_anions'_sites": [{"what": "anion vacancy", "bonded_sites": ["Zr", "Zr", "Zr", "Zr"], "nearest_dopant_A": 6.0, "nearest_vacancy_A": 4.1}, {"what": "anion vacancy", "bonded_sites": ["Mg", "Zr", "Zr"], "nearest_dopant_A": 2.0, "nearest_vacancy_A": 4.1}], "effective_polar_frequency_per_cm": 352, "ions'_part_of_the_permittivity_33": {"linear": 15.2, "between fields of ±1 MV/cm": 15.2}}}}, "changes": {"from": "ZrO2 with Mg on 3.12% of the cation sites and compensating vacancies on 1.56% of the O sites, stress-free", "the polar phase's mean static permittivity": {"r²SCAN+rVV10": 0.4, "r²SCAN": 0.3, "PBEsol": 0.4, "LDA": 0.5, "HSE06": 0.3, "methods_agree_on_the_sign": "yes"}, "the polar phase's e33, in C/m²": {"r²SCAN+rVV10": -0.18, "r²SCAN": -0.15, "PBEsol": -0.18, "LDA": -0.23, "HSE06": -0.12, "methods_agree_on_the_sign": "yes"}, "the polar phase's d33 with its plane clamped, in pm/V": {"r²SCAN+rVV10": -0.59, "r²SCAN": -0.47, "PBEsol": -0.61, "LDA": -0.76, "HSE06": -0.35, "methods_agree_on_the_sign": "yes"}, "the tetragonal phase's mean static permittivity": {"r²SCAN+rVV10": -2.6, "r²SCAN": -6.0, "PBEsol": -2.7, "LDA": 0.1, "HSE06": -5.3, "methods_agree_on_the_sign": "too close to tell"}, "the monoclinic phase's mean static permittivity": {"r²SCAN+rVV10": 0.1, "r²SCAN": 0.0, "PBEsol": 0.1, "LDA": 0.1, "HSE06": 0.0, "methods_agree_on_the_sign": "too close to tell"}}, "r²SCAN+rVV10_structure_of_the_polar_phase": {"cell_A": [[10.513, 0.0, 0.0], [0.0, 10.111, 0.0], [0.0, 0.0, 10.174]], "fractional_positions": {"Mg": "0.9705 0.9712 0.9861", "Zr": "0.9839 0.9916 0.5022; 0.0145 0.7609 0.7535; 0.0137 0.7616 0.2492; 0.9860 0.4886 0.9987; 0.9836 0.4956 0.5039; 0.0134 0.2557 0.7490; 0.0114 0.2659 0.2645; 0.7676 0.9904 0.7513; 0.7715 0.9922 0.2453; 0.7350 0.7592 0.0026; 0.7344 0.7604 0.5001; 0.7652 0.4907 0.7515; 0.7655 0.4936 0.2489; 0.7388 0.2518 0.0025; 0.7337 0.2575 0.5002; 0.4825 0.9908 0.0038; 0.4835 0.9901 0.5003; 0.5154 0.7580 0.7508; 0.5153 0.7599 0.2523; 0.4890 0.4954 0.9979; 0.4836 0.4921 0.5000; 0.5179 0.2572 0.7485; 0.5177 0.2577 0.2501; 0.2609 0.9884 0.7547; 0.2623 0.9910 0.2516; 0.2305 0.7626 0.0026; 0.2335 0.7585 0.5006; 0.2627 0.4956 0.7495; 0.2649 0.4925 0.2447; 0.2560 0.2650 0.9826; 0.2357 0.2585 0.5008", "O": "0.8621 0.8494 0.8708; 0.8834 0.8549 0.6232; 0.8662 0.8591 0.3748; 0.8778 0.8464 0.1254; 0.9355 0.5862 0.8194; 0.8155 0.5913 0.5723; 0.9325 0.5919 0.3220; 0.8159 0.5854 0.0662; 0.8667 0.3532 0.8760; 0.8827 0.3561 0.6250; 0.8658 0.3581 0.3769; 0.8906 0.3551 0.1269; 0.9334 0.0890 0.8120; 0.8146 0.0893 0.5686; 0.9352 0.0927 0.3232; 0.8377 0.0960 0.0744; 0.6132 0.8942 0.8759; 0.6327 0.8931 0.6260; 0.6160 0.8945 0.3757; 0.6328 0.8967 0.1255; 0.6800 0.6560 0.8216; 0.5654 0.6605 0.5684; 0.6831 0.6602 0.3196; 0.5658 0.6627 0.0721; 0.6119 0.3896 0.8743; 0.6341 0.3944 0.6240; 0.6155 0.3943 0.3743; 0.6396 0.3912 0.1240; 0.6821 0.1561 0.8232; 0.5660 0.1588 0.5705; 0.6849 0.1603 0.3191; 0.5715 0.1550 0.0738; 0.3664 0.8571 0.8762; 0.3822 0.8571 0.6273; 0.3660 0.8557 0.3763; 0.3824 0.8564 0.1263; 0.4329 0.5857 0.8173; 0.3169 0.5906 0.5666; 0.4326 0.5883 0.3166; 0.3149 0.5880 0.0673; 0.3835 0.3567 0.6295; 0.3644 0.3559 0.3714; 0.3926 0.3558 0.1144; 0.4224 0.1050 0.8356; 0.3161 0.0920 0.5752; 0.4322 0.0914 0.3224; 0.3089 0.0921 0.0740; 0.1156 0.8933 0.8770; 0.1325 0.8955 0.6264; 0.1153 0.8931 0.3774; 0.1322 0.8937 0.1280; 0.1829 0.6626 0.8213; 0.0671 0.6610 0.5722; 0.1845 0.6585 0.3197; 0.0697 0.6508 0.0756; 0.1235 0.3939 0.8752; 0.1338 0.3940 0.6235; 0.1154 0.3989 0.3748; 0.1364 0.3619 0.1214; 0.1797 0.1599 0.8244; 0.0659 0.1624 0.5670; 0.1789 0.1595 0.3193"}}, "run_times": ["one phase's search with PET-MAD, and its r²SCAN+rVV10 relaxations in our DFT code, 3 runs (95 atoms): 528 to 604 s each on 4 vCPUs (AMD EPYC).", "one phase's search with PET-MAD, and its r²SCAN+rVV10 relaxations in our DFT code, 3 runs (95 atoms): 597 to 859 s each on 8 vCPUs (AMD EPYC).", "r²SCAN+rVV10 single points in our DFT code with a vacancy on each distinct site, and relaxations with steps from PET-MAD, 3 runs (94 atoms): 1,770 to 2,388 s each on 8 vCPUs (Intel Xeon).", "r²SCAN+rVV10 relaxations and responses to fields and strains, for 3 phases, in our DFT code (94 atoms): 4,909 s on 16 vCPUs (Intel Xeon).", "the phases relaxed again in r²SCAN, in our DFT code, with steps from PET-MAD (94 atoms): 614 s on 8 vCPUs (Intel Xeon).", "r²SCAN relaxations and responses to fields and strains, for 3 phases, in our DFT code (94 atoms): 2,843 s on 16 vCPUs (Intel Xeon).", "the phases relaxed again in PBEsol, in our DFT code, with steps from PET-MAD (94 atoms): 158 s on 8 vCPUs (AMD EPYC).", "PBEsol relaxations and responses to fields and strains, for 3 phases, in our DFT code (94 atoms): 938 s on 16 vCPUs (AMD EPYC).", "the phases relaxed again in LDA, in our DFT code, with steps from PET-MAD (94 atoms): 379 s on 8 vCPUs (Intel Xeon).", "LDA relaxations and responses to fields and strains, for 3 phases, in our DFT code (94 atoms): 2,458 s on 16 vCPUs (Intel Xeon).", "HSE06 relaxations and responses to fields and strains, for 3 phases, in our DFT code (94 atoms): 396 s on one H100."]}